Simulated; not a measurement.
{"series": "Zn on the Al site of amorphous Al₂O₃ in a stack of amorphous Al₂O₃ on amorphous InGaZn₄O₇, by its depth at interface 2, amorphous InGaZn₄O₇ over amorphous Al₂O₃", "what_changes": "its depth, and with it the local bonds and strain, and the potential of any built-in field, which in a glass is an accident of this small cell", "about": "These values are gathered from the members' own records, and the series may have further members that aren't given here. A pair of members is compared in the methods that have both. The methods disagree on it if two put it in opposite orders, each by more than any stated margin, and it's otherwise too close to tell if one is within that margin. Signs are counted likewise. A percentage is null where the mean size is within the margin. Agreement between methods doesn't show that they're right.", "quantities": [{"quantity": "the level +1/0, in eV over the valence edge of amorphous InGaZn₄O₇", "methods_and_checks": ["Plane-wave PAW DFT, with waves that fade out about a cutoff of 510 eV and end at 561, the one k-point (¼, ¼, ¼) and 0.01 eV of Gaussian smearing. The meta-GGA r²SCAN and the screened hybrid HSE06 each relaxed all the atoms, at a fixed lattice. Each cell is a periodic stack of 200 to 350 atoms or so, and a charge's images are corrected for in a model of layered dielectrics. Each charge has the lowest form that a search found near that site with the charge kept at the defect. Where a level lies outside the stack's gap, one of its charges is only metastable, and may lie several eV over a form that gives its carrier to the bands. A layer's band edges are calculated apart, in the same functional on a k-mesh, and lined up by the potential at its inner atoms. They are the bulk material's, and lack a thin layer's confinement, though a monolayer's are those of the lone sheet. A crystal's have r²SCAN's shift from spin–orbit coupling, which nothing else has, and a glass's lie in the tails of its bands. Against 10 measured levels of dangling bonds at Si and SiC under SiO₂, HSE06 was 0.58 eV off on average (28% of the gap). That failed our check, as it did no better between like cases than predicting no change. On Si its +1/0 levels were on average 0.31 eV too low (28%), and its 0/−1 levels 0.13 eV too high (12%). On SiC those of a C adatom over a second-layer C, which may not be the measured centre, were 2.01 eV too high (62%). Against 46 measured levels of main-group defects in bulk crystals, placed in the middle of such stacks' channels, HSE06 gave a value for 43, and was 0.13 eV off on average (7% of the gap). That missed our marks, but beat predicting no change between like cases. Against 24 measured levels of transition metals placed likewise, HSE06 was 0.18 eV off on average (13% of the gap). That passed our check. Against 9 measured levels in insulators, which are less surely assigned, HSE06 gave a value for 7, and was 0.54 eV off on average (8% of the insulator's calculated gap), mostly too low. That missed our marks, but beat predicting no change between like cases. Against 36 measured valence offsets at insulators, HSE06 was 0.73 eV off on average (36% of their size), mostly too low. That missed our marks, but beat predicting no change between like cases. HSE06's isotropic hyperfine couplings were a median of 22% from 9 measured ones. That missed our marks, but beat predicting no change between like cases."], "members": [{"member": "5.1 Å into the amorphous Al₂O₃ from interface 2, amorphous InGaZn₄O₇ over amorphous Al₂O₃ (at Al182, which was bonded to five O)", "note": "In HSE06 these two charges are never the lowest together. In HSE06's charge +1 the stack has rebonded well beyond the defect, and an atom over 5 Å away has moved by over 1 Å. Its energy and levels include that rearrangement. In HSE06's charge +1 the stack's own anions have bonded to each other (O134–O137), which takes two holes. A level that makes such a bond may be the stack's own, and the search reaches it beside only some defects. A cell of twice the area moves HSE06's energy of charge +1 by +0.17 eV, so the values aren't converged to better than that.", "HSE06": 2.21, "HISS": 2.86, "TASK": 1.0}, {"member": "1.9 Å into the amorphous Al₂O₃ from interface 2, amorphous InGaZn₄O₇ over amorphous Al₂O₃ (at Al170, which was bonded to five O)", "note": "In HSE06 these two charges are never the lowest together. In charge +1 the atoms ended in different forms in HSE06 and r²SCAN, so part of their difference is one of structure. In HSE06's charge +1 the stack's own anions have bonded to each other (O235–O242), which takes two holes. A level that makes such a bond may be the stack's own, and the search reaches it beside only some defects. In HSE06's charge 0 and −1 the atoms that have moved or rebonded reach nearly or right across the cell, so that form may need its own periodic images. ", "HSE06": 1.35, "HISS": 2.06, "TASK": -0.26}, {"member": "0.9 Å into the amorphous Al₂O₃ from interface 2, amorphous InGaZn₄O₇ over amorphous Al₂O₃ (at Al177, which was bonded to five O)", "note": "In charge −1 the atoms ended in different forms in HSE06 and r²SCAN, so part of their difference is one of structure. In HSE06's charge +1 the stack's own anions have bonded to each other (O135–O254), which takes two holes. A level that makes such a bond may be the stack's own, and the search reaches it beside only some defects. A cell of twice the area moves HSE06's energy of charge −1 by -0.17 eV, so the values aren't converged to better than that. In a cell of twice the area, charge +1 relaxed to other bonds, which is part of its change there.", "HSE06": 0.78, "HISS": 1.22, "TASK": -0.36}], "agreement": {"margin": 0.05, "HISS against HSE06": {"on_each_member's_sign": {"agree": 3, "disagree": 0}, "on_each_pair's_order": {"agree": 3, "disagree": 0}, "mean_difference": 0.6, "mean_absolute_difference_as_percent_of_the_mean_size": 41.5, "mean_absolute_difference_in_changes_between_members_as_percent_of_their_mean_size": 18.9}, "TASK against HSE06": {"on_each_member's_sign": {"agree": 1, "disagree": 2}, "on_each_pair's_order": {"agree": 3, "disagree": 0}, "mean_difference": -1.32, "mean_absolute_difference_as_percent_of_the_mean_size": 91.2, "mean_absolute_difference_in_changes_between_members_as_percent_of_their_mean_size": 32.9}}}, {"quantity": "the level +1/−1, in eV over the valence edge of amorphous InGaZn₄O₇", "methods_and_checks": ["Plane-wave PAW DFT, with waves that fade out about a cutoff of 510 eV and end at 561, the one k-point (¼, ¼, ¼) and 0.01 eV of Gaussian smearing. The meta-GGA r²SCAN and the screened hybrid HSE06 each relaxed all the atoms, at a fixed lattice. Each cell is a periodic stack of 200 to 350 atoms or so, and a charge's images are corrected for in a model of layered dielectrics. Each charge has the lowest form that a search found near that site with the charge kept at the defect. Where a level lies outside the stack's gap, one of its charges is only metastable, and may lie several eV over a form that gives its carrier to the bands. A layer's band edges are calculated apart, in the same functional on a k-mesh, and lined up by the potential at its inner atoms. They are the bulk material's, and lack a thin layer's confinement, though a monolayer's are those of the lone sheet. A crystal's have r²SCAN's shift from spin–orbit coupling, which nothing else has, and a glass's lie in the tails of its bands. Against 10 measured levels of dangling bonds at Si and SiC under SiO₂, HSE06 was 0.58 eV off on average (28% of the gap). That failed our check, as it did no better between like cases than predicting no change. On Si its +1/0 levels were on average 0.31 eV too low (28%), and its 0/−1 levels 0.13 eV too high (12%). On SiC those of a C adatom over a second-layer C, which may not be the measured centre, were 2.01 eV too high (62%). Against 46 measured levels of main-group defects in bulk crystals, placed in the middle of such stacks' channels, HSE06 gave a value for 43, and was 0.13 eV off on average (7% of the gap). That missed our marks, but beat predicting no change between like cases. Against 24 measured levels of transition metals placed likewise, HSE06 was 0.18 eV off on average (13% of the gap). That passed our check. Against 9 measured levels in insulators, which are less surely assigned, HSE06 gave a value for 7, and was 0.54 eV off on average (8% of the insulator's calculated gap), mostly too low. That missed our marks, but beat predicting no change between like cases. Against 36 measured valence offsets at insulators, HSE06 was 0.73 eV off on average (36% of their size), mostly too low. That missed our marks, but beat predicting no change between like cases. HSE06's isotropic hyperfine couplings were a median of 22% from 9 measured ones. That missed our marks, but beat predicting no change between like cases."], "members": [{"member": "5.1 Å into the amorphous Al₂O₃ from interface 2, amorphous InGaZn₄O₇ over amorphous Al₂O₃ (at Al182, which was bonded to five O)", "note": "In HSE06's charge +1 the stack has rebonded well beyond the defect, and an atom over 5 Å away has moved by over 1 Å. Its energy and levels include that rearrangement. In HSE06's charge +1 the stack's own anions have bonded to each other (O134–O137), which takes two holes. A level that makes such a bond may be the stack's own, and the search reaches it beside only some defects. A cell of twice the area moves HSE06's energy of charge +1 by +0.17 eV, so the values aren't converged to better than that.", "HSE06": 1.63, "HISS": 2.11, "TASK": 0.54}, {"member": "1.9 Å into the amorphous Al₂O₃ from interface 2, amorphous InGaZn₄O₇ over amorphous Al₂O₃ (at Al170, which was bonded to five O)", "note": "In charge +1 the atoms ended in different forms in HSE06 and r²SCAN, so part of their difference is one of structure. In HSE06's charge +1 the stack's own anions have bonded to each other (O235–O242), which takes two holes. A level that makes such a bond may be the stack's own, and the search reaches it beside only some defects. In HSE06's charge 0 and −1 the atoms that have moved or rebonded reach nearly or right across the cell, so that form may need its own periodic images. ", "HSE06": 0.97, "HISS": 1.48, "TASK": -0.25, "r²SCAN": 0.05}], "agreement": {"margin": 0.05, "HISS against HSE06": {"on_each_member's_sign": {"agree": 2, "disagree": 0}, "on_each_pair's_order": {"agree": 1, "disagree": 0}, "mean_difference": 0.495, "mean_absolute_difference_as_percent_of_the_mean_size": 38.1, "mean_absolute_difference_in_changes_between_members_as_percent_of_their_mean_size": 4.5}, "TASK against HSE06": {"on_each_member's_sign": {"agree": 1, "disagree": 1}, "on_each_pair's_order": {"agree": 1, "disagree": 0}, "mean_difference": -1.15, "mean_absolute_difference_as_percent_of_the_mean_size": 88.8, "mean_absolute_difference_in_changes_between_members_as_percent_of_their_mean_size": 19.7}}}, {"quantity": "the level 0/−1, in eV over the valence edge of amorphous InGaZn₄O₇", "methods_and_checks": ["Plane-wave PAW DFT, with waves that fade out about a cutoff of 510 eV and end at 561, the one k-point (¼, ¼, ¼) and 0.01 eV of Gaussian smearing. The meta-GGA r²SCAN and the screened hybrid HSE06 each relaxed all the atoms, at a fixed lattice. Each cell is a periodic stack of 200 to 350 atoms or so, and a charge's images are corrected for in a model of layered dielectrics. Each charge has the lowest form that a search found near that site with the charge kept at the defect. Where a level lies outside the stack's gap, one of its charges is only metastable, and may lie several eV over a form that gives its carrier to the bands. A layer's band edges are calculated apart, in the same functional on a k-mesh, and lined up by the potential at its inner atoms. They are the bulk material's, and lack a thin layer's confinement, though a monolayer's are those of the lone sheet. A crystal's have r²SCAN's shift from spin–orbit coupling, which nothing else has, and a glass's lie in the tails of its bands. Against 10 measured levels of dangling bonds at Si and SiC under SiO₂, HSE06 was 0.58 eV off on average (28% of the gap). That failed our check, as it did no better between like cases than predicting no change. On Si its +1/0 levels were on average 0.31 eV too low (28%), and its 0/−1 levels 0.13 eV too high (12%). On SiC those of a C adatom over a second-layer C, which may not be the measured centre, were 2.01 eV too high (62%). Against 46 measured levels of main-group defects in bulk crystals, placed in the middle of such stacks' channels, HSE06 gave a value for 43, and was 0.13 eV off on average (7% of the gap). That missed our marks, but beat predicting no change between like cases. Against 24 measured levels of transition metals placed likewise, HSE06 was 0.18 eV off on average (13% of the gap). That passed our check. Against 9 measured levels in insulators, which are less surely assigned, HSE06 gave a value for 7, and was 0.54 eV off on average (8% of the insulator's calculated gap), mostly too low. That missed our marks, but beat predicting no change between like cases. Against 36 measured valence offsets at insulators, HSE06 was 0.73 eV off on average (36% of their size), mostly too low. That missed our marks, but beat predicting no change between like cases. HSE06's isotropic hyperfine couplings were a median of 22% from 9 measured ones. That missed our marks, but beat predicting no change between like cases."], "members": [{"member": "5.1 Å into the amorphous Al₂O₃ from interface 2, amorphous InGaZn₄O₇ over amorphous Al₂O₃ (at Al182, which was bonded to five O)", "note": "In HSE06 these two charges are never the lowest together. In HSE06's charge +1 the stack has rebonded well beyond the defect, and an atom over 5 Å away has moved by over 1 Å. Its energy and levels include that rearrangement. In HSE06's charge +1 the stack's own anions have bonded to each other (O134–O137), which takes two holes. A level that makes such a bond may be the stack's own, and the search reaches it beside only some defects. A cell of twice the area moves HSE06's energy of charge +1 by +0.17 eV, so the values aren't converged to better than that.", "HSE06": 1.05, "HISS": 1.37, "TASK": 0.08, "r²SCAN": 0.34}, {"member": "1.9 Å into the amorphous Al₂O₃ from interface 2, amorphous InGaZn₄O₇ over amorphous Al₂O₃ (at Al170, which was bonded to five O)", "note": "In HSE06 these two charges are never the lowest together. In charge +1 the atoms ended in different forms in HSE06 and r²SCAN, so part of their difference is one of structure. In HSE06's charge +1 the stack's own anions have bonded to each other (O235–O242), which takes two holes. A level that makes such a bond may be the stack's own, and the search reaches it beside only some defects. In HSE06's charge 0 and −1 the atoms that have moved or rebonded reach nearly or right across the cell, so that form may need its own periodic images. ", "HSE06": 0.59, "HISS": 0.91, "TASK": -0.24}, {"member": "0.9 Å into the amorphous Al₂O₃ from interface 2, amorphous InGaZn₄O₇ over amorphous Al₂O₃ (at Al177, which was bonded to five O)", "note": "In charge −1 the atoms ended in different forms in HSE06 and r²SCAN, so part of their difference is one of structure. In HSE06's charge +1 the stack's own anions have bonded to each other (O135–O254), which takes two holes. A level that makes such a bond may be the stack's own, and the search reaches it beside only some defects. A cell of twice the area moves HSE06's energy of charge −1 by -0.17 eV, so the values aren't converged to better than that. In a cell of twice the area, charge +1 relaxed to other bonds, which is part of its change there.", "HSE06": 0.98, "HISS": 1.39, "TASK": 0.23}, {"member": "0.1 Å into the amorphous Al₂O₃ from interface 2, amorphous InGaZn₄O₇ over amorphous Al₂O₃ (at Al175, which was bonded to four O)", "HSE06": 0.83, "HISS": 1.29, "TASK": -0.05}], "agreement": {"margin": 0.05, "HISS against HSE06": {"on_each_member's_sign": {"agree": 4, "disagree": 0}, "on_each_pair's_order": {"agree": 5, "disagree": 0, "too_close_to_tell": 1}, "mean_difference": 0.378, "mean_absolute_difference_as_percent_of_the_mean_size": 43.8, "mean_absolute_difference_in_changes_between_members_as_percent_of_their_mean_size": 33.3}, "TASK against HSE06": {"on_each_member's_sign": {"agree": 2, "disagree": 1, "too_close_to_tell": 1}, "on_each_pair's_order": {"agree": 5, "disagree": 1}, "mean_difference": -0.858, "mean_absolute_difference_as_percent_of_the_mean_size": 99.4, "mean_absolute_difference_in_changes_between_members_as_percent_of_their_mean_size": 46.4}}}, {"quantity": "the formation energy of charge +1, in eV, with atoms exchanged with their elements and the Fermi level at the valence edge of amorphous InGaZn₄O₇", "methods_and_checks": ["Plane-wave PAW DFT, with waves that fade out about a cutoff of 510 eV and end at 561, the one k-point (¼, ¼, ¼) and 0.01 eV of Gaussian smearing. The meta-GGA r²SCAN and the screened hybrid HSE06 each relaxed all the atoms, at a fixed lattice. Each cell is a periodic stack of 200 to 350 atoms or so, and a charge's images are corrected for in a model of layered dielectrics. Each charge has the lowest form that a search found near that site with the charge kept at the defect. Where a level lies outside the stack's gap, one of its charges is only metastable, and may lie several eV over a form that gives its carrier to the bands. A layer's band edges are calculated apart, in the same functional on a k-mesh, and lined up by the potential at its inner atoms. They are the bulk material's, and lack a thin layer's confinement, though a monolayer's are those of the lone sheet. A crystal's have r²SCAN's shift from spin–orbit coupling, which nothing else has, and a glass's lie in the tails of its bands. Against 10 measured levels of dangling bonds at Si and SiC under SiO₂, HSE06 was 0.58 eV off on average (28% of the gap). That failed our check, as it did no better between like cases than predicting no change. On Si its +1/0 levels were on average 0.31 eV too low (28%), and its 0/−1 levels 0.13 eV too high (12%). On SiC those of a C adatom over a second-layer C, which may not be the measured centre, were 2.01 eV too high (62%). Against 46 measured levels of main-group defects in bulk crystals, placed in the middle of such stacks' channels, HSE06 gave a value for 43, and was 0.13 eV off on average (7% of the gap). That missed our marks, but beat predicting no change between like cases. Against 24 measured levels of transition metals placed likewise, HSE06 was 0.18 eV off on average (13% of the gap). That passed our check. Against 9 measured levels in insulators, which are less surely assigned, HSE06 gave a value for 7, and was 0.54 eV off on average (8% of the insulator's calculated gap), mostly too low. That missed our marks, but beat predicting no change between like cases. Against 36 measured valence offsets at insulators, HSE06 was 0.73 eV off on average (36% of their size), mostly too low. That missed our marks, but beat predicting no change between like cases. HSE06's isotropic hyperfine couplings were a median of 22% from 9 measured ones. That missed our marks, but beat predicting no change between like cases."], "members": [{"member": "5.1 Å into the amorphous Al₂O₃ from interface 2, amorphous InGaZn₄O₇ over amorphous Al₂O₃ (at Al182, which was bonded to five O)", "note": "In HSE06's charge +1 the stack has rebonded well beyond the defect, and an atom over 5 Å away has moved by over 1 Å. Its energy and levels include that rearrangement. In HSE06's charge +1 the stack's own anions have bonded to each other (O134–O137), which takes two holes. A level that makes such a bond may be the stack's own, and the search reaches it beside only some defects. A cell of twice the area moves HSE06's energy of charge +1 by +0.17 eV, so the values aren't converged to better than that.", "HSE06": 3.65, "HISS": 3.43}, {"member": "1.9 Å into the amorphous Al₂O₃ from interface 2, amorphous InGaZn₄O₇ over amorphous Al₂O₃ (at Al170, which was bonded to five O)", "note": "In charge +1 the atoms ended in different forms in HSE06 and r²SCAN, so part of their difference is one of structure. In HSE06's charge +1 the stack's own anions have bonded to each other (O235–O242), which takes two holes. A level that makes such a bond may be the stack's own, and the search reaches it beside only some defects. In HSE06's charge 0 and −1 the atoms that have moved or rebonded reach nearly or right across the cell, so that form may need its own periodic images. ", "HSE06": 4.96, "HISS": 4.69, "r²SCAN": 5.95}, {"member": "0.9 Å into the amorphous Al₂O₃ from interface 2, amorphous InGaZn₄O₇ over amorphous Al₂O₃ (at Al177, which was bonded to five O)", "note": "In charge −1 the atoms ended in different forms in HSE06 and r²SCAN, so part of their difference is one of structure. In HSE06's charge +1 the stack's own anions have bonded to each other (O135–O254), which takes two holes. A level that makes such a bond may be the stack's own, and the search reaches it beside only some defects. A cell of twice the area moves HSE06's energy of charge −1 by -0.17 eV, so the values aren't converged to better than that. In a cell of twice the area, charge +1 relaxed to other bonds, which is part of its change there.", "HSE06": 4.8, "HISS": 4.6}], "agreement": {"margin": 0.05, "all methods": {"on_each_member's_sign": {"agree": 3, "disagree": 0}, "on_each_pair's_order": {"agree": 3, "disagree": 0}}, "HISS against HSE06": {"on_each_member's_sign": {"agree": 3, "disagree": 0}, "on_each_pair's_order": {"agree": 3, "disagree": 0}, "mean_difference": -0.23, "mean_absolute_difference_as_percent_of_the_mean_size": 5.1, "mean_absolute_difference_in_changes_between_members_as_percent_of_their_mean_size": 5.3}}}, {"quantity": "the formation energy of charge 0, in eV, with atoms exchanged with their elements", "methods_and_checks": ["Plane-wave PAW DFT, with waves that fade out about a cutoff of 510 eV and end at 561, the one k-point (¼, ¼, ¼) and 0.01 eV of Gaussian smearing. The meta-GGA r²SCAN and the screened hybrid HSE06 each relaxed all the atoms, at a fixed lattice. Each cell is a periodic stack of 200 to 350 atoms or so, and a charge's images are corrected for in a model of layered dielectrics. Each charge has the lowest form that a search found near that site with the charge kept at the defect. Where a level lies outside the stack's gap, one of its charges is only metastable, and may lie several eV over a form that gives its carrier to the bands. A layer's band edges are calculated apart, in the same functional on a k-mesh, and lined up by the potential at its inner atoms. They are the bulk material's, and lack a thin layer's confinement, though a monolayer's are those of the lone sheet. A crystal's have r²SCAN's shift from spin–orbit coupling, which nothing else has, and a glass's lie in the tails of its bands. Against 10 measured levels of dangling bonds at Si and SiC under SiO₂, HSE06 was 0.58 eV off on average (28% of the gap). That failed our check, as it did no better between like cases than predicting no change. On Si its +1/0 levels were on average 0.31 eV too low (28%), and its 0/−1 levels 0.13 eV too high (12%). On SiC those of a C adatom over a second-layer C, which may not be the measured centre, were 2.01 eV too high (62%). Against 46 measured levels of main-group defects in bulk crystals, placed in the middle of such stacks' channels, HSE06 gave a value for 43, and was 0.13 eV off on average (7% of the gap). That missed our marks, but beat predicting no change between like cases. Against 24 measured levels of transition metals placed likewise, HSE06 was 0.18 eV off on average (13% of the gap). That passed our check. Against 9 measured levels in insulators, which are less surely assigned, HSE06 gave a value for 7, and was 0.54 eV off on average (8% of the insulator's calculated gap), mostly too low. That missed our marks, but beat predicting no change between like cases. Against 36 measured valence offsets at insulators, HSE06 was 0.73 eV off on average (36% of their size), mostly too low. That missed our marks, but beat predicting no change between like cases. HSE06's isotropic hyperfine couplings were a median of 22% from 9 measured ones. That missed our marks, but beat predicting no change between like cases."], "members": [{"member": "5.1 Å into the amorphous Al₂O₃ from interface 2, amorphous InGaZn₄O₇ over amorphous Al₂O₃ (at Al182, which was bonded to five O)", "note": "In HSE06's charge +1 the stack has rebonded well beyond the defect, and an atom over 5 Å away has moved by over 1 Å. Its energy and levels include that rearrangement. In HSE06's charge +1 the stack's own anions have bonded to each other (O134–O137), which takes two holes. A level that makes such a bond may be the stack's own, and the search reaches it beside only some defects. A cell of twice the area moves HSE06's energy of charge +1 by +0.17 eV, so the values aren't converged to better than that.", "HSE06": 5.86, "HISS": 6.28, "r²SCAN": 5.7}, {"member": "1.9 Å into the amorphous Al₂O₃ from interface 2, amorphous InGaZn₄O₇ over amorphous Al₂O₃ (at Al170, which was bonded to five O)", "note": "In charge +1 the atoms ended in different forms in HSE06 and r²SCAN, so part of their difference is one of structure. In HSE06's charge +1 the stack's own anions have bonded to each other (O235–O242), which takes two holes. A level that makes such a bond may be the stack's own, and the search reaches it beside only some defects. In HSE06's charge 0 and −1 the atoms that have moved or rebonded reach nearly or right across the cell, so that form may need its own periodic images. ", "HSE06": 6.31, "HISS": 6.75}, {"member": "0.9 Å into the amorphous Al₂O₃ from interface 2, amorphous InGaZn₄O₇ over amorphous Al₂O₃ (at Al177, which was bonded to five O)", "note": "In charge −1 the atoms ended in different forms in HSE06 and r²SCAN, so part of their difference is one of structure. In HSE06's charge +1 the stack's own anions have bonded to each other (O135–O254), which takes two holes. A level that makes such a bond may be the stack's own, and the search reaches it beside only some defects. A cell of twice the area moves HSE06's energy of charge −1 by -0.17 eV, so the values aren't converged to better than that. In a cell of twice the area, charge +1 relaxed to other bonds, which is part of its change there.", "HSE06": 5.59, "HISS": 5.82}, {"member": "0.1 Å into the amorphous Al₂O₃ from interface 2, amorphous InGaZn₄O₇ over amorphous Al₂O₃ (at Al175, which was bonded to four O)", "HSE06": 6.36, "HISS": 6.6}], "agreement": {"margin": 0.05, "all methods": {"on_each_member's_sign": {"agree": 4, "disagree": 0}, "on_each_pair's_order": {"agree": 5, "disagree": 0, "too_close_to_tell": 1}}, "HISS against HSE06": {"on_each_member's_sign": {"agree": 4, "disagree": 0}, "on_each_pair's_order": {"agree": 5, "disagree": 0, "too_close_to_tell": 1}, "mean_difference": 0.333, "mean_absolute_difference_as_percent_of_the_mean_size": 5.5, "mean_absolute_difference_in_changes_between_members_as_percent_of_their_mean_size": 29.3}}}, {"quantity": "the formation energy of charge −1, in eV, with atoms exchanged with their elements and the Fermi level at the valence edge of amorphous InGaZn₄O₇", "methods_and_checks": ["Plane-wave PAW DFT, with waves that fade out about a cutoff of 510 eV and end at 561, the one k-point (¼, ¼, ¼) and 0.01 eV of Gaussian smearing. The meta-GGA r²SCAN and the screened hybrid HSE06 each relaxed all the atoms, at a fixed lattice. Each cell is a periodic stack of 200 to 350 atoms or so, and a charge's images are corrected for in a model of layered dielectrics. Each charge has the lowest form that a search found near that site with the charge kept at the defect. Where a level lies outside the stack's gap, one of its charges is only metastable, and may lie several eV over a form that gives its carrier to the bands. A layer's band edges are calculated apart, in the same functional on a k-mesh, and lined up by the potential at its inner atoms. They are the bulk material's, and lack a thin layer's confinement, though a monolayer's are those of the lone sheet. A crystal's have r²SCAN's shift from spin–orbit coupling, which nothing else has, and a glass's lie in the tails of its bands. Against 10 measured levels of dangling bonds at Si and SiC under SiO₂, HSE06 was 0.58 eV off on average (28% of the gap). That failed our check, as it did no better between like cases than predicting no change. On Si its +1/0 levels were on average 0.31 eV too low (28%), and its 0/−1 levels 0.13 eV too high (12%). On SiC those of a C adatom over a second-layer C, which may not be the measured centre, were 2.01 eV too high (62%). Against 46 measured levels of main-group defects in bulk crystals, placed in the middle of such stacks' channels, HSE06 gave a value for 43, and was 0.13 eV off on average (7% of the gap). That missed our marks, but beat predicting no change between like cases. Against 24 measured levels of transition metals placed likewise, HSE06 was 0.18 eV off on average (13% of the gap). That passed our check. Against 9 measured levels in insulators, which are less surely assigned, HSE06 gave a value for 7, and was 0.54 eV off on average (8% of the insulator's calculated gap), mostly too low. That missed our marks, but beat predicting no change between like cases. Against 36 measured valence offsets at insulators, HSE06 was 0.73 eV off on average (36% of their size), mostly too low. That missed our marks, but beat predicting no change between like cases. HSE06's isotropic hyperfine couplings were a median of 22% from 9 measured ones. That missed our marks, but beat predicting no change between like cases."], "members": [{"member": "5.1 Å into the amorphous Al₂O₃ from interface 2, amorphous InGaZn₄O₇ over amorphous Al₂O₃ (at Al182, which was bonded to five O)", "note": "In HSE06's charge +1 the stack has rebonded well beyond the defect, and an atom over 5 Å away has moved by over 1 Å. Its energy and levels include that rearrangement. In HSE06's charge +1 the stack's own anions have bonded to each other (O134–O137), which takes two holes. A level that makes such a bond may be the stack's own, and the search reaches it beside only some defects. A cell of twice the area moves HSE06's energy of charge +1 by +0.17 eV, so the values aren't converged to better than that.", "HSE06": 6.91, "HISS": 7.66, "r²SCAN": 6.05}, {"member": "1.9 Å into the amorphous Al₂O₃ from interface 2, amorphous InGaZn₄O₇ over amorphous Al₂O₃ (at Al170, which was bonded to five O)", "note": "In charge +1 the atoms ended in different forms in HSE06 and r²SCAN, so part of their difference is one of structure. In HSE06's charge +1 the stack's own anions have bonded to each other (O235–O242), which takes two holes. A level that makes such a bond may be the stack's own, and the search reaches it beside only some defects. In HSE06's charge 0 and −1 the atoms that have moved or rebonded reach nearly or right across the cell, so that form may need its own periodic images. ", "HSE06": 6.89, "HISS": 7.66, "r²SCAN": 6.04}, {"member": "0.9 Å into the amorphous Al₂O₃ from interface 2, amorphous InGaZn₄O₇ over amorphous Al₂O₃ (at Al177, which was bonded to five O)", "note": "In charge −1 the atoms ended in different forms in HSE06 and r²SCAN, so part of their difference is one of structure. In HSE06's charge +1 the stack's own anions have bonded to each other (O135–O254), which takes two holes. A level that makes such a bond may be the stack's own, and the search reaches it beside only some defects. A cell of twice the area moves HSE06's energy of charge −1 by -0.17 eV, so the values aren't converged to better than that. In a cell of twice the area, charge +1 relaxed to other bonds, which is part of its change there.", "HSE06": 6.57, "HISS": 7.21, "r²SCAN": 5.77}, {"member": "0.1 Å into the amorphous Al₂O₃ from interface 2, amorphous InGaZn₄O₇ over amorphous Al₂O₃ (at Al175, which was bonded to four O)", "HSE06": 7.18, "HISS": 7.9, "r²SCAN": 6.36}], "agreement": {"margin": 0.05, "all methods": {"on_each_member's_sign": {"agree": 4, "disagree": 0}, "on_each_pair's_order": {"agree": 5, "disagree": 0, "too_close_to_tell": 1}}, "HISS against HSE06": {"on_each_member's_sign": {"agree": 4, "disagree": 0}, "on_each_pair's_order": {"agree": 5, "disagree": 0, "too_close_to_tell": 1}, "mean_difference": 0.72, "mean_absolute_difference_as_percent_of_the_mean_size": 10.5, "mean_absolute_difference_in_changes_between_members_as_percent_of_their_mean_size": 22.7}, "r²SCAN against HSE06": {"on_each_member's_sign": {"agree": 4, "disagree": 0}, "on_each_pair's_order": {"agree": 5, "disagree": 0, "too_close_to_tell": 1}, "mean_difference": -0.833, "mean_absolute_difference_as_percent_of_the_mean_size": 12.1, "mean_absolute_difference_in_changes_between_members_as_percent_of_their_mean_size": 11.4}}}]}